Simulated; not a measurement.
{"formula": "Sr2Co(PO4)2", "space_group": "P2_1/c", "property": "electronic permittivity and Born charges", "method": {"name": "HSE06 perturbation theory, with the ions held, on the structure from r²SCAN+U (U = 2.3 eV on Co), in its magnetic order and averaged over that order's domains", "program": "dft", "known_error": "In our tests of HSE06 on 15 magnetic insulators, beside four in which it gave no value or didn't finish, the electronic permittivity was typically 6% from the measured one, and no crystal's mean error was much over 10%, except in two compounds of Eu, whose values were 20 and 51% too high."}, "notes": ["The indices and the reflectance, at normal incidence, hold well below the gap and above the vibrations, and the polarisability is by Clausius and Mossotti's relation. A single permittivity is a mean over directions, and the single index and the reflectance follow from the mean electronic permittivity. The principal indices are listed lowest first, and the birefringence is their spread.", "Tensors have x along a and y in the plane of a and b, and a Born tensor is that of the atom at its site's listed position, with a row for each direction of the field. An element's sites are numbered in the structure's order.", "The structure's stability wasn't tested in HSE06.", "The remaining notes are on the crystal's structure and ground state.", "In our tests on oxides, the gap in r²SCAN with a U missed measured ones by 0.5 eV on average, and was about as often too wide as too narrow.", "r²SCAN+U can choose the wrong magnetic order, or give one to a crystal that really has none."], "caution": "The crystal's structure or ground state is in some doubt; see the notes after the results.", "structure": {"cell": {"a": 11.716, "b": 10.018, "c": 9.068, "beta": 97.35}, "sites": [["Sr", "4e", 0.1515, 0.1497, 0.6677], ["Sr", "4e", 0.1896, 0.728, 0.3376], ["Sr", "4e", 0.4946, 0.6139, 0.6965], ["Co", "2a", 0, 0, 0], ["Co", "4e", 0.3239, 0.1092, 0.3734], ["P", "4e", 0.0417, 0.0699, 0.2928], ["P", "4e", 0.2868, 0.0729, 0.9903], ["P", "4e", 0.3737, 0.6032, 0.0645], ["O", "4e", 0.0207, 0.1549, 0.1452], ["O", "4e", 0.0576, 0.575, 0.7393], ["O", "4e", 0.0657, 0.5843, 0.1296], ["O", "4e", 0.1485, 0.124, 0.3898], ["O", "4e", 0.165, 0.0199, 0.9318], ["O", "4e", 0.2951, 0.7106, 0.1154], ["O", "4e", 0.2918, 0.1281, 0.1478], ["O", "4e", 0.3161, 0.1864, 0.8848], ["O", "4e", 0.3412, 0.0414, 0.6041], ["O", "4e", 0.3605, 0.6043, 0.8913], ["O", "4e", 0.3735, 0.5389, 0.4723], ["O", "4e", 0.5022, 0.132, 0.3637]], "relaxed_in": "r²SCAN+U (U = 2.3 eV on Co)", "starting_structure": "a measured one from the Crystallography Open Database"}, "values": {"electronic_permittivity": 2.71, "refractive_index": 1.65, "principal_refractive_indices": [1.635, 1.644, 1.662], "birefringence": 0.026, "reflectance_below_the_gap": 0.06, "electronic_polarisability_Å3_per_formula_unit": 15.3, "electronic_permittivity_tensor": [[2.74, 0, 0.03], [0, 2.67, 0], [0.03, 0, 2.72]], "born_charges_e": [{"site": "Sr1", "mean": 2.5, "tensor": [[2.39, 0.07, 0.03], [-0.02, 2.58, 0.11], [-0.07, -0.01, 2.53]]}, {"site": "Sr2", "mean": 2.51, "tensor": [[2.59, 0.16, 0.14], [0.15, 2.67, 0.13], [0.13, 0.03, 2.29]]}, {"site": "Sr3", "mean": 2.5, "tensor": [[2.65, -0.02, 0.02], [0.02, 2.34, -0.16], [-0.04, -0.21, 2.5]]}, {"site": "Co1", "mean": 2.15, "tensor": [[2.39, 0.22, -0.22], [0.32, 1.45, 0.33], [-0.07, 0.45, 2.61]]}, {"site": "Co2", "mean": 2.27, "tensor": [[2.37, -0.15, 0.12], [-0.1, 2.24, -0.26], [0.21, -0.24, 2.19]]}, {"site": "P1", "mean": 3.22, "tensor": [[3.39, 0.29, 0.26], [0.22, 2.91, 0.21], [0.18, 0.18, 3.36]]}, {"site": "P2", "mean": 3.47, "tensor": [[3.45, 0.04, -0.03], [0.14, 3.31, -0.08], [-0.08, 0.12, 3.66]]}, {"site": "P3", "mean": 3.28, "tensor": [[3.33, 0.03, 0.25], [-0.06, 3.34, 0.28], [0.14, 0.32, 3.18]]}, {"site": "O1", "mean": -1.73, "tensor": [[-1.44, -0.12, -0.08], [-0.12, -1.79, 0.13], [-0.06, 0.12, -1.97]]}, {"site": "O2", "mean": -1.68, "tensor": [[-1.36, -0.15, -0.05], [-0.2, -2.12, 0.09], [-0.04, 0.08, -1.57]]}, {"site": "O3", "mean": -1.63, "tensor": [[-2.04, 0.01, 0.2], [0.04, -1.36, -0.02], [0.28, -0.03, -1.5]]}, {"site": "O4", "mean": -1.74, "tensor": [[-2.21, -0.35, -0.54], [-0.35, -1.19, -0.25], [-0.54, -0.26, -1.81]]}, {"site": "O5", "mean": -1.79, "tensor": [[-2.49, -0.44, -0.26], [-0.49, -1.42, -0.14], [-0.25, -0.16, -1.45]]}, {"site": "O6", "mean": -1.69, "tensor": [[-1.79, 0.46, 0.27], [0.46, -1.72, -0.24], [0.29, -0.29, -1.57]]}, {"site": "O7", "mean": -1.76, "tensor": [[-1.2, 0.14, 0.06], [0.13, -1.32, -0.28], [0.1, -0.42, -2.76]]}, {"site": "O8", "mean": -1.86, "tensor": [[-1.59, -0.29, 0.2], [-0.28, -2.28, 0.52], [0.2, 0.56, -1.72]]}, {"site": "O9", "mean": -1.72, "tensor": [[-1.46, 0.4, -0.06], [0.33, -2.02, -0.11], [-0.02, -0.12, -1.67]]}, {"site": "O10", "mean": -1.74, "tensor": [[-1.36, 0.11, 0.11], [0.09, -1.58, -0.04], [0.12, -0.07, -2.28]]}, {"site": "O11", "mean": -1.73, "tensor": [[-1.91, -0.48, -0.08], [-0.46, -1.81, -0.11], [-0.07, -0.1, -1.48]]}, {"site": "O12", "mean": -1.75, "tensor": [[-2.52, 0.18, -0.45], [0.17, -1.49, 0.11], [-0.44, 0.16, -1.24]]}]}, "ground_state": {"method": "r²SCAN+U", "program": "dft", "energy_above_hull_meV_per_atom": 0, "magnetic_order": "ferrimagnetic", "kind_of_order_is_decided_in_this_method": false}, "notes_on_the_results": {"notes": ["The remaining notes are on the crystal's structure and ground state.", "The magnetic order is undecided, since the lowest states are too close to rank with confidence."]}, "run_times": {"this_property": ["HSE06 single point (78 atoms, 4 k-points, spin-polarised): 66 min on 16 vCPUs (Intel Xeon).", "HSE06 DFPT permittivity and Born charges with their ground state (78 atoms, 4 k-points, further k-points of its own for the field's response, spin-polarised): 26 min on 32 vCPUs (AMD EPYC).", "Together these used 32 vCPU-hours."]}}